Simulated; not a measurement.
{"formula": "ZrO2", "space_group": "Pca2_1", "property": "point defect", "of": {"defect": "Sr on Zr's site"}, "method": {"name": "DD-RSH-CAM supercell at one k-point, with the atoms relaxed from where r²SCAN left them after a search in PBEsol, and corrected for its size", "program": "VASP 6.6.1, with our DFT code for the band gap and the permittivities, and pydefect 0.10.1 for the correction", "known_error": "This sort of defect wasn't checked systematically, but donors' levels deeper than 0.1 eV were 0.4 eV from measured ones on average, and anion vacancies' 0.2 eV; those tests had no relaxation in the hybrid. This method failed a later check on impurities of many sorts, though it would have passed without the cases in Ge. It missed 6 of 24 measured levels, and we allowed at most a fifth. With each missed one put at a band edge, it was off by 19% of the gap on average, and a guess of mid-gap by 28%. That leaves out 82 more, which it hadn't settled or hadn't been run for. Of the 17 in hosts other than Ge it missed 3, and was off by 14%, against that guess's 25%."}, "notes": ["Charges from +2 to −2 were calculated, in a supercell of 96 atoms whose images lie 10.6 Å apart. There, at one mean-value k-point, away from Γ, VASP relaxed 54 defect structures with PBEsol, and then, with r²SCAN, the best at each charge that the defect held. A relaxation stops, often at its first step in the second functional, once it is predicted to gain under 4 meV more in the first or 8 meV in the second, and that gain is counted. One that runs out of steps may have up to 50 meV left. The size correction (after Kumagai and Oba) uses a static permittivity of 22 to 28 by axis.", "This Sr has no valence electron left to give once the defect's charge is −2, so at +2 the further holes are on the host's atoms. Only the nearest neighbours are listed, so longer bonds may be left out.", "The remaining notes are on the crystal's structure and ground state.", "The gap in r²SCAN is typically 20 to 30% too narrow, by our tests."], "caution": "Some of these results are doubtful; see the notes after them.", "values": {"stable_charges": null, "transition_levels": null}, "structure": {"cell": {"a": 5.287, "b": 5.073, "c": 5.098}, "sites": [["Zr", "4a", 0.0306, 0.2336, 0], ["O", "4a", 0.1342, 0.4323, 0.3582], ["O", "4a", 0.2294, 0.9637, 0.7512]], "relaxed_in": "r²SCAN", "starting_structure": "a calculated one from the Materials Project"}, "ground_state": {"method": "r²SCAN", "program": "our DFT code", "energy_above_hull_meV_per_atom": 17, "magnetic_order": "none"}, "notes_on_the_results": {"notes": ["The defect's levels aren't settled, since at a charge of 0 a run didn't finish or didn't settle. The study goes on without counting those runs of the defect, so none of the numbers below is settled.", "VASP then relaxed the perfect cell and six of the defect's structures in DD-RSH-CAM, on the same lattice. The perfect cell's atoms moved by up to 0.06 Å, which gained 0.17 eV, and the defect's structures were given the same moves beforehand. The valence-band top is the perfect cell's highest level, moved by r²SCAN's step from its k-point to the true top. The gap of 6.44 eV is DD-RSH-CAM's by our DFT code on r²SCAN's structure, plus the 0.04 eV by which relaxing widened it at the cell's k-point. DD-RSH-CAM's share of exact exchange falls from 100% at short range to 20% at long range, which is the inverse of the crystal's electronic permittivity, and is half way between at 0.3 Å. Where a band edge is made of d levels whose shell isn't full, DD-RSH-CAM's gap can be far too wide: by 1 to 3 eV in the monoxides from MnO to NiO (Liu et al., 2020, J. Phys.: Condens. Matter 32, 015502). In our tests it is 0.7 eV too wide in TiO₂, whose shell is empty, and in LiCoO₂, whose cobalt has no moment, it is 6.5 eV where HSE06 gives 4.2.", "As the Fermi level rises through the gap, the defect's charge goes from +2 to −1, then −2. (+2/−1) lies 1.59 eV above the valence-band top and 4.86 eV below the conduction-band bottom. It takes more than one electron at once (negative U), and there the charge +1 lies 0.18 eV higher and 0 lies 0.09 eV higher. (−1/−2) lies 1.79 eV above the valence-band top and 4.65 eV below the conduction-band bottom.", "Counting from the valence-band top, the study from r²SCAN's energies, in HSE06's gap of 5.5 eV, has (+2/−1) unsettled at 0.77 eV; (−1/−2) at 1.24 eV. That puts (−1/−2) 4.26 eV below HSE06's conduction-band bottom. That study's energy at a charge of −1 isn't plain r²SCAN's, whose self-interaction tends to spread a carrier. The trapped hole's energy is taken from its orbital, as calculated in the same structure without that carrier.", "At a charge of −2, it has 7 O at 2.26 to 2.49 Å, where Zr had 7 O at 2.04 to 2.32 Å. At a charge of −1, with one unpaired electron and 89% of the atoms' spin on two O, it has 7 O at 2.33 to 2.47 Å, where Zr had 7 O at 2.04 to 2.32 Å. At a charge of +2, it has 8 O at 2.37 to 2.63 Å, where Zr had 7 O at 2.04 to 2.32 Å, and lies 0.5 Å off the site, and 2 O atoms have moved 0.9 to 1.0 Å off their sites, and two O have formed a bond of 1.44 Å.", "The defect's own relaxation in DD-RSH-CAM gained 0.16 eV at +2, 0.18 eV at +1, 0.10 eV at 0, 0.05 eV at −1 and 0.03 eV at −2. With self-interaction taken out, the study in r²SCAN traps a hole 1.24 eV from the valence-band top, at a charge of −1. Methods can differ by half an eV or more on such a carrier, even on one structure.", "At a charge of −1 the defect can capture an electron from the conduction-band bottom, which frees 4.65 eV. Its luminescence isn't settled, since its levels aren't, so these numbers are only for information. The atoms then move, by 2.8 amu^½ Å in mass-weighted distance, and give 1.67 eV to phonons, so the emission peaks at 2.98 eV. Of that relaxation, 0.27 eV is the correction for the cell's size, mostly for the ions' polarisation beyond it. The motion and its forces are only those within the cell. By the forces that set off that motion, the phonons' mean energy is 68 meV, and so the Huang–Rhys factor is 24. That makes the band 0.80 eV wide at half its height in the cold, and 0.85 eV at 300 K. The two states' parabolas cross 1.3 eV up, which is the classical barrier to capture without light. Any error in DD-RSH-CAM's gap passes into these energies.", "At a charge of +2 and 0 at least one starting structure didn't settle, or rearranged the whole cell, and is left out.", "No functional gave this defect settled charges or levels, so there are none to compare.", "Across a series of dopants on Zr's site in this crystal, r²SCAN, HSE06 and DD-RSH-CAM agree on the trend of the levels that all three give as values. Among 12 dopants, 24 pairs of those levels have the same charges and lie at least 5% of the gap apart in some functional, and all three put 24 of these pairs in the same order. That leaves out any level that one of them doesn't settle, on which they may agree less. On whether a dopant can turn positive, negative, both or neither anywhere in the gap, they agree for 9 of the 10 whose stable charges all three give.", "The remaining notes are on the crystal's structure and ground state.", "The crystal lies 17 meV per atom above another structure of this formula, a measured one (COD 2300296) in space group P2_1/c."]}, "run_times": {"this_property": ["Our DFT code, r²SCAN DFPT permittivity and Born charges with their ground state (12 atoms, 72 k-points, further k-points of its own for the field's response): 13 s on 16 vCPUs (Intel Xeon).", "Our DFT code, RPA@r²SCAN dielectric matrix at one q-point with its ground state (12 atoms, 4 k-points, 1,227 empty bands, 150 eV screening cutoff): 19 s on 16 vCPUs (AMD EPYC).", "Our DFT code, DD-RSH-CAM single point (12 atoms, 36 k-points): 30 s on 16 vCPUs (Intel Xeon).", "Our DFT code, DD-RSH-CAM's screened stand-in single point with band energies (12 atoms, 36 k-points, bands at 8 k-points): 47 s on 16 vCPUs (Intel Xeon).", "Our DFT code, r²SCAN single point (12 atoms, 72 k-points): 4 s on 4 vCPUs (AMD EPYC).", "Our DFT code, HSE06 single point with band energies (12 atoms, 36 k-points, bands at 8 k-points): 55 s on 16 vCPUs (Intel Xeon).", "Our DFT code, r²SCAN single point with band energies (12 atoms, 128 k-points, bands at 4 k-points): 6 s on 4 vCPUs (AMD EPYC).", "Our DFT code, r²SCAN DFPT Γ-point phonons, permittivity and Born charges with their ground state (12 atoms, 72 k-points, further k-points of its own for the field's response): 13 s on 16 vCPUs (AMD EPYC).", "pydefect, finite-size charge corrections, 53 runs: 2 to 4 s each on 4 vCPUs, summing to 2.1 min.", "Its runs, timed or not, include those on the perfect crystal, and the semilocal search for the defect's structures."]}}